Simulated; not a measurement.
{"material": "amorphous Ge₃₆As₂₀Se₂₅Te₁₉", "family": "selector and phase-change alloys", "design": {"base": "Ge", "second": "As", "second_percent": 20, "third": "Se", "third_percent": 25, "fourth": "Te", "fourth_percent": 19}, "nominal_atomic_percent": {"As": 20.0, "Ge": 36.0, "Se": 25.0, "Te": 19.0}, "method": "A learned potential (a NEP) cooled 6 melts of about 100 atoms (starting temperature 1200 K) at 0.7 K/ps, under 0.3 GPa, and another, PET-MAD, annealed them. r²SCAN+rVV10 then relaxed each glass's atoms and volume at 0 K. The melts were cooled under a load, which was chosen to bring six trial glasses near their measured densities. So fast a quench leaves more disorder than a real glass has, and the composition may really crystallise or unmix. VASP then calculated the cells in r²SCAN+rVV10 at one k-point, without spin. A cell counts as relaxed if no force is over 0.15 eV/Å. A learned potential proposes how the ions follow a strain or a field, and directions in which it slides are pinned. That can leave one cell's modulus a fifth too high. The moduli are Voigt's averages, an upper bound. Neighbours are counted within 0.4 Å of the sum of their covalent radii but not across four-membered rings, and their means are over the atoms. The mean bond length averages each kind of bond's median. The formation energy is from the elements' crystals and molecules, whose runs had their own cutoff and k-meshes, with no correction. The electrons' responses are plain r²SCAN's. The spectrum is of independent electrons on a finer mesh, with the empty bands raised by HSE06's shift. Tauc's line is fitted where α is 100,000 to 400,000 per cm. The index is at 1550 nm, from that spectrum alone. The index leaves out the defects' absorption, below the Tauc gap or under 0.25 eV in r²SCAN. A nearly gapless cell's index can be a fifth from the others'.", "check_against_measurements": {"summary": "Against measurements on chalcogenide films and glasses, this method's mean error, and its root-mean-square error in a change, were: density 3% low and 4% (32 cases, and 1 with no value); Young's modulus 14% low and 20% (32 cases); index 7% high and 11% (18 cases); dielectric constant κ 4% high and 24% (8 cases, and 2 with no value); Tauc gap 22% low and 29% (27 cases). Over amorphous materials of all sorts, they were 1% high and 2% for 50 bond lengths, and 1% high and 13% for 53 coordination numbers. Between like materials the Tauc gap did no better than predicting no change. There were too few cases to judge dielectric constant κ. No formation energy or thermal conductivity was compared.", "properties": {"density": {"bar": "met", "least_change_taken_as_resolved": "10%"}, "Young's modulus": {"bar": "missed, with an error in a change of 20%, against a bar of 13% and 44% for predicting no change", "least_change_taken_as_resolved": "22%"}, "refractive index": {"bar": "missed, with an error in a change of 11%, against a bar of 3.5% and 22% for predicting no change", "least_change_taken_as_resolved": "13%"}, "mean bond length": {"bar": "missed, with an error in a change of 2.7% among films, against a bar of 2% and 22% for predicting no change", "least_change_taken_as_resolved": "4%"}, "mean coordination number": {"bar": "missed, with an error in a change of 13% (15% among films), against a bar of 10% and 69% for predicting no change", "least_change_taken_as_resolved": "17%"}}, "failed": {"Tauc gap, between like materials": "an error in a change of 29%, against a bar of 9% and 24% for predicting no change"}}, "remarks": ["Tauc's line is fitted to the cells' mean r²SCAN spectrum of independent electrons, raised by that much, where α is 100,000 to 400,000 cm⁻¹."], "density_g_per_cm3": {"mean": 4.89, "standard_error": 0.022, "cells": 6}, "youngs_modulus_gpa": {"mean": 26.938, "standard_error": 0.658, "cells": 6}, "refractive_index": {"mean": 3.864, "standard_error": 0.086, "cells": 4}, "static_dielectric_constant": {"mean": 18.755, "standard_error": 1.169, "cells": 4}, "tauc_gap_ev": {"mean": 0.644, "standard_error": 0.059, "cells": 4}, "mean_coordination": {"mean": 2.913, "standard_error": 0.008, "cells": 6}, "mean_bond_length_angstrom": {"mean": 2.511, "standard_error": 0.004, "cells": 6}, "formation_energy_ev_per_atom": {"mean": -0.022, "standard_error": 0.005, "cells": 6}, "reuss_lower_bound_on_youngs_modulus_gpa": 25.229, "neighbours": {"As": {"As": {"number": 1.033, "median_distance_angstrom": 2.483}, "Ge": {"number": 1.517, "median_distance_angstrom": 2.487}, "Se": {"number": 0.15, "median_distance_angstrom": 2.42}, "Te": {"number": 0.383, "median_distance_angstrom": 2.636}}, "Ge": {"As": {"number": 0.843, "median_distance_angstrom": 2.487}, "Ge": {"number": 0.528, "median_distance_angstrom": 2.536}, "Se": {"number": 1.389, "median_distance_angstrom": 2.415}, "Te": {"number": 0.958, "median_distance_angstrom": 2.65}}, "Se": {"As": {"number": 0.12, "median_distance_angstrom": 2.42}, "Ge": {"number": 2.0, "median_distance_angstrom": 2.415}}, "Te": {"As": {"number": 0.404, "median_distance_angstrom": 2.636}, "Ge": {"number": 1.816, "median_distance_angstrom": 2.65}}}, "spectrum": {"note": "Near and below the gap it includes the defect states that so fast a quench leaves.", "photon_energy_ev": [0.1, 0.6, 1.1, 1.6, 2.1, 2.6, 3.1, 3.6], "epsilon_2": [0.0, 0.518, 4.125, 7.277, 9.111, 10.343, 11.293, 11.871]}, "notes_on_the_results": {"remarks": ["HSE06's highest filled and lowest empty levels at Γ, which may be a defect's, lie 0.62, 0.94, 0.79, 0.88 eV apart in the cells. It puts the six levels on each side of the gap 0.34 eV further apart, on average, than r²SCAN does.", "The cells' own indices are 3.818, 3.689, 3.848, 4.095, and those cells' mean density is 4.918 g/cm³.", "These cells' mean spectrum absorbs at the index's wavelength (α is about 10,000 cm⁻¹), so that figure is the real part."]}, "run_times": ["melt and quench on a learned NEP in LAMMPS, and an anneal on PET-MAD-S 1.6, 6 runs (100 atoms): 931 to 1,158 s each on 4 vCPUs (AMD EPYC).", "r²SCAN+rVV10 relaxation in VASP, 6 runs (100 atoms): 405 to 1,024 s each on 16 vCPUs (AMD EPYC, Intel Xeon).", "r²SCAN response to a field in VASP, 4 runs (100 atoms): 1,106 to 2,224 s each on 16 vCPUs (AMD EPYC, Intel Xeon).", "r²SCAN+rVV10 force constants in VASP, 4 runs (100 atoms): 644 to 873 s each on 16 vCPUs (AMD EPYC).", "r²SCAN+rVV10 elastic constants in VASP, 6 runs (100 atoms): 585 to 932 s each on 16 vCPUs (AMD EPYC, Intel Xeon).", "HSE06 levels in VASP, 4 runs (100 atoms): 173 to 251 s each on 16 vCPUs (AMD EPYC).", "r²SCAN optical spectrum in VASP, 4 runs (100 atoms): 419 to 766 s each on 16 vCPUs (AMD EPYC)."]}